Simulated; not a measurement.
{"material": "amorphous SiO₂/largely crystalline HfO₂ with an oxide layer of 50% P and 50% Yb, at 3.6×10¹⁴ cations/cm²", "family": "thinner and thicker dipole layers between amorphous silica and largely crystalline hafnia", "design": {"dopant": "P", "codopant": "Yb", "share": 50, "cations": 4}, "added_cations_1e14_per_cm2": {"P": 1.81, "Yb": 1.81}, "method": "Learned potentials made this structure. NEP89 quenched the two films, and PET-MAD relaxed them, and then, with every mass set to 25 u, melted the middle of the stack at 5000 K, held it at 3200 K for 4.5 ps, cooled it to 1400 K in 9 ps and then to 100 K, and relaxed it. r²SCAN in VASP at 420 eV (PAW, Γ point, dipole correction) then relaxed it for up to 12 steps, towards 0.12 eV/Å. Atoms tagged 0 stayed where the potentials put them, and those tagged 2 moved as one body. A threshold shift is the vacuum step of a blank, which is the same stack with a layer of HfO₂, less this stack's. The learned potential is poor for open 4f shells, so it melted Lu in place of Yb, and only the DFT relaxation tells the two apart. There Yb is trivalent, with its 4f electrons held in the core, so their levels are left out of the gap. In trials with P alone, at eight cations a cell, no chain of bonds joined the silica to the hafnia in 3 of 16 cells. The shift of such a cell is that of two separate faces with the oxide between them, and not of a bonded gate stack. Our DFT code has no PAW file of Eu, Gd or Yb with 4f in the core, so VASP calculated these cells. The undoped ones are our DFT code's. The blank's layer has as many cations as this one. What HSE06 adds to the blank is taken from a blank with eight. No cell was tested for whether bonds still join the silica to the hafnia.", "check_against_measurements": "At this dose the method failed its check. With La, Al and Y, mean shifts from the blank were 0.165 V off, where predicting no shift gives 0.166, though the three came out in the measured order. From the stack with no layer, which wasn't the check's zero, they were 0.05 V off. The measured values were interpolated or scaled from other doses, and the other elements and quantities are unchecked at this one. No measured shift was compared for P. No measured shift was compared for Yb.", "limits": "There is no silicon channel, gate metal or fixed charge, and the layer was put at the interface by hand. The potentials have no explicit long-range electrostatics. PET-MAD's energies favour large dipoles more than r²SCAN's do, so it probably exaggerates differences between layers. The slab's free faces can set its gap. The melt's height is fixed by an assumed volume for each oxide, which the added thickness mostly repeats.", "note": "This is one small glass. Its step scatters from glass to glass by 0.6 to 1.2 V, depending on the layer, so only the mean of many is a prediction. A state's shares are of its weight inside VASP's PAW spheres, and another division would give other shares.", "zero_of_the_shifts": "The blank only adds HfO₂ to HfO₂, which should shift nothing, yet its vacuum step lies 0.21 ± 0.05 V from that of the stack with no layer, for an unknown cause. So the zero of these shifts is unsure by about that much, and those from the blank were mostly more negative than the measured ones. This layer's mean shift is negative from the blank and positive from the stack with no layer, so the calculation doesn't show which way it moves a threshold.", "threshold_shift_of_all_cells_V": {"mean": -0.205, "standard_error": 0.078, "cells": 126, "mean_from_the_stack_with_no_layer": 0.014}, "r2SCAN": {"vacuum_step_hafnia_less_silica_eV": -1.271, "slab_gap_eV": 4.234, "highest_filled_state_shares": {"O": 0.96, "Si": 0.01, "Hf": 0.0, "P": 0.0, "Yb": 0.02}, "lowest_empty_state_shares": {"O": 0.13, "Si": 0.0, "Hf": 0.87, "P": 0.0, "Yb": 0.0}, "threshold_shift_V": -0.042, "largest_force_left_eV_per_angstrom": 0.072, "dopants": {"P": {"effective_coordination_number": 3.93, "oxygen_bond_angstrom": 1.531, "share_of_its_oxygens_on_Si": 0.12, "share_of_its_oxygens_on_Hf": 0.62}, "Yb": {"effective_coordination_number": 5.39, "oxygen_bond_angstrom": 2.175, "share_of_its_oxygens_on_Si": 0.6, "share_of_its_oxygens_on_Hf": 0.2}}, "Si_O_Si_bridges": 44, "oxygens_on_one_Si": 8, "O_O_bonds": 0}, "structure_from_the_learned_potentials": {"cell_angstrom": [10.5, 10.5, 28.0], "elements": "O Si O Si O O O Si Si Si Si O O O O O O O Si O O O O O O O O Si Si O O O Si Si Si Si O O O O O Si O Si Si O O Si O O O Si Si Si O O Si O O O O O O O O O O Si Si O O Si O O O O Hf O Hf O Hf O O O O O O O Hf O O O O Hf O Hf Hf Hf Hf Hf O O O O O O O O Hf Hf O O O O O O O O Hf Hf O O Hf O Hf O O Hf O Hf O Hf O O Hf O Hf O Hf Hf O Hf O O O O O O P Yb O O O Yb P O", "tags": "111000110111011110001100110111010010110011110001111000000001000001000001122112111111121221121221221122221211112111222112122222222112112122121122111111111111", "positions_angstrom": [[8.369, 5.916, 11.83], [3.988, 1.589, 13.26], [6.824, 2.245, 10.087], [8.991, 2.382, 6.273], [5.299, 9.043, 7.172], [9.316, 6.219, 5.187], [3.698, 2.886, 14.147], [8.068, 0.09, 13.235], [4.609, 7.704, 7.755], [2.005, 5.535, 11.097], [6.469, 2.361, 11.673], [2.511, 1.005, 12.689], [9.418, 9.768, 7.535], [9.405, 0.48, 14.052], [7.149, 5.27, 9.675], [3.062, 6.743, 11.067], [4.358, 5.172, 9.454], [3.86, 3.095, 8.06], [1.38, 1.75, 6.632], [6.755, 5.609, 5.18], [2.296, 4.473, 12.265], [4.73, 7.756, 9.36], [10.026, 8.776, 5.186], [5.055, 3.831, 5.921], [6.615, 3.944, 12.001], [8.924, 0.81, 9.737], [8.08, 2.36, 7.627], [4.505, 6.517, 10.36], [9.721, 5.309, 11.131], [0.554, 6.15, 11.642], [10.437, 7.407, 7.385], [7.056, 9.72, 14.157], [5.292, 5.45, 5.853], [2.692, 6.386, 6.204], [2.695, 0.938, 9.362], [8.342, 5.941, 8.813], [5.669, 6.356, 11.471], [9.729, 5.639, 9.547], [0.071, 2.704, 6.546], [8.96, 0.892, 5.569], [1.912, 4.668, 9.706], [1.858, 10.278, 11.814], [9.943, 3.771, 11.42], [9.538, 10.188, 10.735], [9.948, 10.167, 6.036], [8.339, 5.241, 7.372], [8.464, 3.611, 5.354], [7.639, 1.442, 8.934], [8.497, 9.737, 11.885], [2.28, 10.103, 10.289], [4.955, 1.891, 11.995], [4.161, 2.634, 6.538], [5.199, 0.071, 7.687], [8.218, 5.172, 5.753], [0.951, 0.298, 6.034], [2.693, 2.35, 5.867], [10.4, 7.28, 5.754], [2.547, 5.174, 7.297], [3.906, 0.121, 8.666], [10.089, 8.923, 9.855], [8.208, 7.57, 8.654], [5.4, 6.366, 7.22], [3.919, 6.022, 5.17], [6.625, 0.3, 8.395], [1.715, 1.569, 8.196], [2.718, 2.148, 10.376], [4.995, 1.237, 6.561], [9.597, 8.398, 8.384], [3.162, 4.442, 8.625], [3.12, 7.67, 7.098], [1.366, 6.71, 5.352], [6.933, 5.35, 11.292], [8.255, 7.951, 17.214], [1.822, 9.697, 22.826], [1.823, 6.199, 22.83], [9.463, 5.323, 14.629], [4.293, 4.438, 18.636], [1.82, 2.697, 22.826], [5.45, 9.634, 15.303], [0.229, 6.062, 19.18], [1.221, 9.639, 17.079], [1.91, 4.869, 15.736], [7.427, 1.475, 12.632], [5.53, 6.206, 18.989], [4.553, 0.419, 14.165], [4.227, 4.45, 20.817], [5.425, 9.716, 19.225], [9.476, 4.455, 20.815], [2.973, 7.948, 22.402], [0.601, 7.716, 17.232], [7.899, 10.368, 18.659], [9.48, 7.947, 20.817], [3.82, 8.446, 14.575], [2.969, 0.948, 22.399], [6.748, 0.95, 21.013], [1.473, 5.688, 17.575], [0.387, 9.697, 21.297], [5.638, 6.199, 21.301], [4.29, 8.149, 18.576], [9.571, 7.751, 18.657], [9.473, 0.954, 20.814], [1.502, 4.45, 21.012], [9.513, 9.701, 22.765], [9.511, 2.702, 22.766], [8.954, 3.017, 15.617], [9.515, 6.199, 22.772], [0.115, 9.629, 19.045], [0.725, 2.984, 13.876], [3.018, 3.224, 15.976], [9.034, 4.157, 18.86], [6.752, 4.45, 21.011], [4.694, 4.007, 16.783], [1.724, 7.115, 14.25], [1.817, 1.634, 16.125], [4.223, 0.949, 20.816], [7.074, 6.199, 22.829], [4.264, 9.7, 22.774], [3.113, 6.463, 18.283], [10.466, 1.705, 15.155], [8.219, 0.95, 22.398], [2.11, 8.957, 12.698], [4.264, 6.197, 22.77], [8.223, 7.948, 22.4], [1.507, 7.948, 21.01], [2.969, 4.447, 22.4], [7.071, 2.701, 22.827], [6.754, 7.948, 21.012], [5.634, 2.7, 21.3], [7.073, 9.698, 22.827], [9.472, 0.978, 18.698], [2.969, 9.398, 17.85], [5.635, 9.698, 21.301], [10.492, 2.77, 19.185], [7.988, 2.494, 18.498], [0.384, 2.7, 21.297], [8.187, 6.051, 18.886], [8.221, 4.45, 22.4], [1.498, 0.948, 21.01], [6.256, 0.947, 18.49], [0.386, 6.2, 21.301], [5.374, 2.746, 19.174], [6.901, 6.595, 17.412], [4.229, 7.955, 20.819], [4.261, 2.699, 22.769], [5.456, 7.99, 16.875], [2.421, 3.952, 18.102], [0.311, 0.363, 11.594], [1.573, 9.473, 15.081], [8.957, 4.539, 15.799], [1.197, 2.678, 11.749], [7.574, 5.03, 16.277], [5.694, 0.5, 16.695], [9.92, 4.756, 17.047], [0.968, 5.177, 13.866], [2.35, 8.473, 14.194], [10.172, 0.509, 16.88]]}, "structure_after_r2SCAN": {"cell_angstrom": [10.5, 10.5, 28.0], "elements": "O Si O Si O O O Si Si Si Si O O O O O O O Si O O O O O O O O Si Si O O O Si Si Si Si O O O O O Si O Si Si O O Si O O O Si Si Si O O Si O O O O O O O O O O Si Si O O Si O O O O Hf O Hf O Hf O O O O O O O Hf O O O O Hf O Hf Hf Hf Hf Hf O O O O O O O O Hf Hf O O O O O O O O Hf Hf O O Hf O Hf O O Hf O Hf O Hf O O Hf O Hf O Hf Hf O Hf O O O O O O P Yb O O O Yb P O", "tags": "111000110111011110001100110111010010110011110001111000000001000001000001122112111111121221121221221122221211112111222112122222222112112122121122111111111111", "positions_angstrom": [[8.378, 5.953, 11.827], [4.021, 1.51, 13.266], [6.858, 2.214, 10.12], [8.991, 2.382, 6.273], [5.299, 9.043, 7.172], [9.316, 6.219, 5.187], [3.694, 2.774, 14.185], [8.046, -0.002, 13.255], [4.609, 7.704, 7.755], [2.018, 5.518, 11.138], [6.498, 2.329, 11.706], [2.54, 0.933, 12.689], [9.418, 9.768, 7.535], [9.406, 0.337, 14.06], [7.158, 5.265, 9.685], [3.101, 6.704, 11.112], [4.373, 5.173, 9.438], [3.86, 3.095, 8.06], [1.38, 1.75, 6.632], [6.755, 5.609, 5.18], [2.246, 4.444, 12.312], [4.734, 7.744, 9.364], [10.026, 8.776, 5.186], [5.055, 3.831, 5.921], [6.672, 3.92, 12.013], [8.937, 0.788, 9.727], [8.08, 2.36, 7.627], [4.524, 6.5, 10.368], [9.742, 5.357, 11.147], [0.578, 6.196, 11.627], [10.437, 7.407, 7.385], [7.042, 9.612, 14.181], [5.292, 5.45, 5.853], [2.692, 6.386, 6.204], [2.68, 0.909, 9.366], [8.342, 5.941, 8.813], [5.687, 6.336, 11.484], [9.728, 5.617, 9.552], [0.071, 2.704, 6.546], [8.96, 0.892, 5.569], [1.939, 4.667, 9.73], [1.846, 10.232, 11.814], [10.0, 3.85, 11.568], [9.528, 10.166, 10.739], [9.948, 10.167, 6.036], [8.339, 5.241, 7.372], [8.464, 3.611, 5.354], [7.648, 1.435, 8.936], [8.475, 9.697, 11.868], [2.277, 10.058, 10.286], [4.968, 1.892, 12.005], [4.161, 2.634, 6.538], [5.199, 0.071, 7.687], [8.218, 5.172, 5.753], [0.951, 0.298, 6.034], [2.693, 2.35, 5.867], [10.4, 7.28, 5.754], [2.547, 5.174, 7.297], [3.906, 0.121, 8.666], [10.094, 8.906, 9.856], [8.208, 7.57, 8.654], [5.4, 6.366, 7.22], [3.919, 6.022, 5.17], [6.625, 0.3, 8.395], [1.715, 1.569, 8.196], [2.678, 2.105, 10.4], [4.995, 1.237, 6.561], [9.597, 8.398, 8.384], [3.162, 4.442, 8.625], [3.12, 7.67, 7.098], [1.366, 6.71, 5.352], [6.956, 5.337, 11.305], [8.02, 7.656, 17.23], [1.588, 9.435, 22.829], [1.59, 5.937, 22.834], [9.354, 5.15, 14.684], [4.084, 4.217, 18.677], [1.587, 2.434, 22.83], [5.388, 9.481, 15.266], [-0.002, 5.797, 19.207], [0.994, 9.319, 17.147], [1.762, 4.796, 15.749], [7.419, 1.409, 12.678], [5.333, 5.966, 19.009], [4.623, 0.306, 14.102], [3.994, 4.187, 20.82], [5.226, 9.463, 19.235], [9.243, 4.192, 20.819], [2.739, 7.686, 22.405], [0.362, 7.428, 17.255], [7.704, 10.135, 18.614], [9.247, 7.685, 20.82], [3.704, 8.401, 14.574], [2.736, 0.685, 22.402], [6.514, 0.688, 21.017], [1.283, 5.453, 17.625], [0.153, 9.435, 21.3], [5.404, 5.936, 21.304], [4.118, 7.897, 18.569], [9.325, 7.458, 18.669], [9.24, 0.691, 20.817], [1.268, 4.187, 21.015], [9.28, 9.439, 22.768], [9.278, 2.439, 22.77], [8.91, 2.806, 15.603], [9.281, 5.937, 22.776], [-0.128, 9.352, 19.052], [0.715, 2.863, 13.93], [2.906, 3.162, 15.952], [8.835, 3.9, 18.872], [6.518, 4.188, 21.014], [4.571, 3.924, 16.826], [1.658, 7.005, 14.196], [1.781, 1.566, 16.111], [3.99, 0.686, 20.82], [6.841, 5.936, 22.833], [4.031, 9.438, 22.778], [2.904, 6.218, 18.374], [10.466, 1.54, 15.184], [7.985, 0.687, 22.402], [1.996, 8.922, 12.734], [4.031, 5.934, 22.773], [7.99, 7.686, 22.404], [1.273, 7.686, 21.014], [2.736, 4.184, 22.404], [6.837, 2.439, 22.831], [6.521, 7.685, 21.016], [5.4, 2.438, 21.304], [6.839, 9.435, 22.83], [9.278, 0.732, 18.701], [2.736, 9.1, 17.898], [5.401, 9.436, 21.305], [10.278, 2.517, 19.204], [7.786, 2.249, 18.512], [0.151, 2.437, 21.301], [7.959, 5.769, 18.876], [7.988, 4.187, 22.403], [1.265, 0.686, 21.013], [6.055, 0.7, 18.521], [0.153, 5.938, 21.304], [5.15, 2.493, 19.186], [6.668, 6.294, 17.396], [3.996, 7.692, 20.823], [4.027, 2.436, 22.772], [5.272, 7.734, 16.878], [2.249, 3.72, 18.072], [0.306, 0.338, 11.591], [1.432, 9.296, 15.155], [8.842, 4.318, 15.816], [1.19, 2.633, 11.813], [7.44, 4.76, 16.27], [5.526, 0.269, 16.713], [9.765, 4.526, 17.092], [0.83, 5.083, 13.868], [2.233, 8.379, 14.204], [10.133, 0.356, 16.922]]}, "run_times": ["melt and quench of 2 cells with the learned potential PET-MAD, 64 runs (156 atoms): 1,892 to 5,159 s each on 4 vCPUs (AMD EPYC, Intel Xeon).", "r²SCAN relaxation in VASP, 128 runs (156 atoms): 728 to 9,802 s each on 16 vCPUs (AMD EPYC, Intel Xeon).", "HSE06 single point in VASP, 4 runs (156 atoms): 1,035 to 1,265 s each on 16 vCPUs (AMD EPYC, Intel Xeon)."]}